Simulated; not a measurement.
{"formula": "CaScAl4", "space_group": "F-43m", "property": "Bader charges", "method": {"name": "r²SCAN, with Bader's analysis of the density", "program": "our DFT code", "known_error": "In our tests on over 100 crystals, our DFT code's and VASP's mean charges of an element differed by 0.01 e in the median, and by about 0.3 e at most, in perchlorates, where our DFT code's match a calculation with all the electrons."}, "notes": ["A Bader charge is not an oxidation state: in a salt it's usually smaller, and in an alloy it also counts how the atoms share the space.", "Our own script averages the atoms' charges, and gives any maximum of the density on a bond between two like atoms of a non-metal or metalloid to those atoms.", "Electrons between the atoms, as in an electride, count as an atom's unless the density has a maximum there."], "structure": {"cell": {"a": 7.761}, "sites": [["Ca", "4a", 0, 0, 0], ["Sc", "4c", 0.25, 0.25, 0.25], ["Al", "16e", 0.6246, 0.6246, 0.6246]], "relaxed_in": "r²SCAN", "starting_structure": "a calculated one from the Alexandria database"}, "values": {"mean_charges_e": {"Ca": 1.24, "Sc": 1.37, "Al": -0.65}, "mean_basin_volumes_Å3": {"Ca": 13.6, "Sc": 13.9, "Al": 22.3}}, "ground_state": {"method": "r²SCAN", "program": "our DFT code", "energy_above_hull_meV_per_atom": 45, "magnetic_order": "none"}, "run_times": {"this_property": ["Our DFT code, r²SCAN single point with Bader charges (6 atoms, 9×9×9 k-mesh): 8 s on 4 vCPUs (AMD EPYC)."]}}